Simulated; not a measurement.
{"formula": "Ag2HgGeS4", "space_group": "Pc", "property": "band gap", "method": {"name": "HSE06, without phonons or spin–orbit coupling, but for the values that name the coupling", "program": "dft", "known_error": "In our tests on 80 compounds of Cu or Ag, HSE06 missed the measured gap by 0.35 eV on average, and was usually too narrow."}, "notes": ["The change that spin–orbit coupling makes to the gap is from HSE06 made self-consistent with it."], "structure": {"cell": {"a": 6.661, "b": 6.928, "c": 10.405, "beta": 129.46}, "sites": [["Ag", "2a", 0, 0.1512, 0], ["Ag", "2a", 0.2283, 0.317, 0.7537], ["Hg", "2a", 0.7211, 0.3116, 0.2383], ["Ge", "2a", 0.491, 0.1822, 0.4975], ["S", "2a", 0.1596, 0.1835, 0.5001], ["S", "2a", 0.3676, 0.3322, 0.267], ["S", "2a", 0.6081, 0.1179, 0.9922], ["S", "2a", 0.8278, 0.3295, 0.7285]], "relaxed_in": "r²SCAN", "starting_structure": "a calculated one from the Materials Project"}, "values": {"band_gap_eV": 1.54, "gap_type": "direct", "valence_top_at": "Γ", "conduction_bottom_at": "Γ", "least_direct_gap_eV": 1.54, "band_gap_with_spin_orbit_eV": 1.53, "least_direct_gap_with_spin_orbit_eV": 1.53}, "ground_state": {"method": "r²SCAN", "program": "dft", "energy_above_hull_meV_per_atom": 0, "band_gap_eV": 0.87, "band_gap_with_spin_orbit_eV": 0.85, "magnetic_order": "none"}, "run_times": {"this_property": ["HSE06 single point with band energies (16 atoms, 54 k-points, bands at 1 k-point): 39 s on 32 vCPUs (AMD EPYC).", "HSE06 single point (16 atoms, 12 k-points): 14 s on 16 vCPUs (AMD EPYC).", "HSE06+SOC single point (16 atoms, 12 k-points): 3.4 min on 16 vCPUs (AMD EPYC).", "Together these used 79 vCPU-minutes."]}}